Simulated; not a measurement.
{"formula": "Mg3Hf2Ni2", "space_group": "Cmmm", "property": "optical response and colour of a metal", "method": {"name": "r²SCAN", "program": "dft", "known_error": "In our tests on 21 metals, its reflectance near 633 nm missed the measured one by 4 percentage points in the median, but by 19 to 28 in copper, TiN and AuAl₂, and in an earlier test by 38 in VN."}, "notes": ["The spectrum is that of independent particles, without local fields or spin–orbit coupling. The free electrons' damping isn't calculated, but taken as 0.1 eV. The transitions between bands are smeared by 0.1 eV, and their lifetimes, which would smooth peaks and dips, are left out.", "A reflectance is a flat surface's at normal incidence, and the colour is that of its mirror reflection in daylight. They and ε are means over polarisations. The film is free-standing and has that mean ε, and the sunlight is AM1.5G. The sphere is far smaller than the wavelength, and a value for a range is a mean over photon energy.", "The lowest plasmon is taken as the first energy at which ε₁ rises through zero with an ε₂ under 2, or under 5 if that zero is sharp. The strongest peak of energy loss can lie far higher. Over 8 eV ε₁ often grazes zero, so the plasmon can be many eV wide, and another zero could have counted. Its energy hasn't been tested against measurement."], "values": {"unscreened_plasma_energy_of_free_electrons_eV": 4.14, "least_unscreened_plasma_energy_over_polarisations_eV": 2.79, "polarisation_of_plasmon_and_onset": "along c", "lowest_plasmon_eV": 13.79, "interband_onset_eV": null, "reflectance_percent": {"450 nm": 56, "550 nm": 60, "633 nm": 63, "650 nm": 62}, "permittivity_at_633_nm": {"ε1": -7.6, "ε2": 21}, "interband_ε2": {"0.5 eV": 66, "0.75 eV": 39, "1 eV": 48, "1.25 eV": 45, "1.5 eV": 26, "2 eV": 20, "3 eV": 13, "5 eV": 5.3}, "plasmonic_quality_−ε1/ε2_at_633_nm": 0.37, "colour_CIELAB": {"L*": 82, "a*": 2, "b*": 4, "C*": 5}, "sunlight_absorbed_by_an_opaque_piece_percent": 36, "daylight_through_a_10_nm_film_percent": 26, "width_of_hyperbolic_range_eV": 0.0, "absorption_of_a_small_sphere_in_water_um2_per_um3": {"400 to 700 nm": 17, "700 to 1350 nm": 4.2}, "mean_interband_ε2_from_800_to_2500_nm": 43}, "structure": {"cell": {"a": 3.973, "b": 20.35, "c": 3.252}, "sites": [["Mg", "2a", 0, 0, 0], ["Mg", "4j", 0, 0.4161, 0.5], ["Hf", "4i", 0, 0.1837, 0], ["Ni", "4j", 0, 0.2881, 0.5]], "relaxed_in": "r²SCAN", "starting_structure": "a calculated one, made by putting other elements into a structure from the Materials Project or the Crystallography Open Database and relaxing it with the learned potential PET-OMat"}, "ground_state": {"method": "r²SCAN", "program": "dft", "energy_above_hull_meV_per_atom": 29, "magnetic_order": "none"}, "notes_on_the_results": {"notes": ["The free electrons' plasma energy is 4.14 eV (4.6 along a, 2.8 along b and 4.8 along c). The plasmon is given for light polarised along c, where the crystal conducts best. That polarisation's ε₁ first rises through zero at 0.88 eV, but with an ε₂ of 44 that is too damped to count as a plasmon. The lowest zero that is sharp, or has little loss, is the plasmon at 13.79 eV.", "Up to 8 eV, the mean ε₂ of the transitions between bands has a local peak of 55 at 1.1 eV. For light polarised along c, the ε₂ of the transitions between bands is already over 1 at 0.3 eV, the lowest energy that is looked at, so no onset is given. A clear window, in which it stays under 1 just above the plasmon, is looked for only where the plasmon lies under 5 eV.", "At 633 nm, by axis, ε is −7.5 + 24i along a, −2.7 + 20i along b and −13 + 18i along c. Depending on the polarisation, it reflects 63% along a, 56% along b and 69% along c, a contrast of 12 points by the unrounded values.", "The absorption of a small sphere of it in water has no strong, clear peak between 0.5 and 5 eV, but rises to 98 μm² per μm³ by 5 eV. The sphere's plasmon needs ε₁ near −3.5 and a small ε₂.", "From 0.69 eV to 0.89 eV, ε₁ is negative for one polarisation and positive for another, and that is the widest of several such stretches. But to count as hyperbolic it has to be larger in size than ε₂ in both, and no such range is 0.05 eV wide. Within that stretch it comes nearest at 0.83 eV, where ε is −4.8 + 36i along a, 7.3 + 46i along b and −6.9 + 42i along c."]}, "run_times": {"this_property": ["r²SCAN single point with independent-particle optics (7 atoms, 528 k-points, 264-point k-mesh for the optics, 120 bands, k·p interpolation between the k-points): 93 s on 4 vCPUs (AMD EPYC)."]}}